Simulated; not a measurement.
{"step": "RhCl(CO)2* → RhCl(CO)* + CO*", "covered_by": "O*, 8 in the cell, or 7.5 a nm²", "face": "Rh(211)", "about": "Part of a network of reactions for the thermal atomic layer deposition of Rh on itself. The slab was cut from the crystal at rev-vdW-DF2's lattice (a = 3.811 Å), and is 8.4 Å thick, with its lowest 50% of atoms held. It has (111) terraces three atoms wide, between (100) steps. In rev-vdW-DF2's tests of this slab with Cl, CO and an adatom, a finer k-mesh than the energies' moved an energy of adsorption by up to 0.02 eV (1.3%), a wider cell (where the site was the same) by 0.006 eV (0.4%), and more held layers by 0.03 eV (1.7%), where the percentages are of those energies' mean size. The clean slab has no moment in rev-vdW-DF2, but r²SCAN+rVV10 has a magnetic state that is 2 meV an atom lower, which isn't used.", "method": "Plane-wave PAW DFT in our DFT code. rev-vdW-DF2 made the structures and vibrations, from starts that learned potentials proposed, and r²SCAN+rVV10, optB88-vdW and RPBE are single points on those structures. optB88-vdW is close kin to rev-vdW-DF2, so their agreement shows little. RPBE has no dispersion, so it binds large fragments too weakly, to the slab and to each other. A star marks what is adsorbed. Energies are electronic, with no zero-point energy unless they say so. PET-MAD ran with D3 dispersion. The slab is Rh72, with its lowest 36 atoms held, in a cell of 1.07 nm² by 25 Å, with a dipole correction. Its k-mesh is 2×2 shifted for structures and 3×3 for energies, which are extrapolated from a Gaussian smearing of 0.2 eV. Each energy had a search for lower electronic states. rev-vdW-DF2's also tested for a magnet, and the other methods have spin only where it found one. In a bond or a structure the slab's atoms are marked (s) and the layer's (l), and z is from the slab's highest atom under the layer alone. Atoms count as bonded within 1.22 times the sum of their covalent radii plus 0.1 Å, and hollows of different stacking aren't told apart. Wavenumbers are with the slab held still, so by the reduced mass the stretch of a bond to one of its atoms is too low, by up to about half where that atom is much the lighter. The layer is held still too, so the stretch of a heavy atom's bond to one of its light atoms can be several times too low. The layer's copies are spectators, and whatever the equation names is added to them. Every structure has that same count, which stay whole on the slab but are arranged anew, and its energy is taken against the layer alone, as its own search arranged it, which needn't be the lowest way. What is added can squeeze the spectators into the rest of a small cell, which can cost more than on a wide face at this coverage. Only a metal atom that is added, bare or in a complex, may bond to spectators, and not if one of its ligands is their like. Any other bond to one counts as another species, and so as another step. Whether such a layer would form, or last at a process's temperature, isn't tested here. Each reactant and product is at its lowest found, in a cell of its own with the whole layer. But RhCl(CO)2* was sought by landing the free molecule, so a lower form may lie behind a barrier. A path may pass through such a form, and the values still count from the given one.", "the_layer_alone_in_rev-vdW-DF2": {"copies_by_their_bonds": {"O to 3 Rh": 8}}, "search": "The learned potential PET-MAD began 18 scans and 40 guesses with the bonds half made, tried tops in 64 further arrangements of the spectators, and refined the lowest. DFT tried 3 of its lowest paths, and a lower one may exist. Moves between sites, of the spectators too, are taken to be faster than the step.", "known_errors": ["Against 15 barriers of small molecules on Ru, Rh, Ir and NiAl, derived from measurements (three are those of functionals that match molecular beams, one of them RPBE), the mean absolute error was 0.41 eV (46% of the mean size) in rev-vdW-DF2, 0.50 (55%) in r²SCAN+rVV10, 0.35 (39%) in optB88-vdW and 0.16 (18%) in RPBE. On average rev-vdW-DF2 put the 7 from the gas 0.56 eV (77%) too low, the 5 splittings on the surface 0.29 eV (31%) too low and the 3 recombinations 0.28 eV (22%) too high. In rev-vdW-DF2, 29 differences between them of over 0.2 eV (0.87 on average) were 58% off, and 86% had the right sign. So rev-vdW-DF2 missed our pass mark (0.2 eV and 25%, with differences under 50% off and 85% right in sign). RPBE met it. Trends between faces are barely tested. No measured case had a halogen, a precursor or a large ligand, or was on Mo or a silicide.", "In all 26 whole reactions that were checked against tabulated enthalpies (of metal halides, carbonyls and RuO₄), all four methods put the way from the gaseous precursor to the film too far uphill, by a mean 1.6 to 1.9 eV a molecule (47% to 57% of the mean size). Their spread doesn't show this error, and how it's shared among the steps is unknown.", "That check is of clean faces. Among spectators only two values were checked, water's binding among O on Ru and CO's barrier to burning among O on Rh (with 0.44 of a layer, against the measured 0.5), and the mean absolute error was 0.18 eV (20% of the mean size) in rev-vdW-DF2, 0.33 (37%) in r²SCAN+rVV10, 0.18 (21%) in optB88-vdW and 0.27 (30%) in RPBE. These are too few for a pass.", "A lower arrangement may exist. A fragment that is no step's reactant has seldom had such a start.", "Of 161 random states and tops on covered faces, a search twice as long from another seed found one lower by over 0.1 eV for 29 (18%), by 1.12 eV at most, and only a higher one for 25. It found one for 1 of the 2 that had none.", "In 14 random cases with no spin in the narrower cells, VASP's r²SCAN+rVV10 gave the saddles' heights over their two ends within 0.008 eV of this program's on average (1.0% of their mean size), and 0.04 eV at worst."], "outcome": "The top is a saddle that was converged on DFT's forces, with a negative curvature along its mode. DFT relaxations from its two sides gave the structures before and after it. Those could stop at 0.05 eV/Å, so either may be a shelf and no true minimum.", "top_above_the_reactants_eV": {"covered": {"rev-vdW-DF2": 0.51, "r²SCAN+rVV10": 0.41, "optB88-vdW": 0.57, "RPBE": 0.56, "range": "0.16 eV, 31% of their mean size (0.16 eV without RPBE)"}, "clean": {"rev-vdW-DF2": 0.04, "r²SCAN+rVV10": 0.05, "optB88-vdW": 0.01, "RPBE": 0.01}}, "top_above_the_free_molecule_eV": {"covered": {"rev-vdW-DF2": -2.34, "r²SCAN+rVV10": -2.88, "optB88-vdW": -2.18, "RPBE": -0.41, "range": "2.47 eV, 127% of their mean size (0.70 eV without RPBE)", "signs": "agree"}, "clean": {"rev-vdW-DF2": -4.34, "r²SCAN+rVV10": -4.88, "optB88-vdW": -4.27, "RPBE": -2.62}}, "rise_of_the_top_from_the_clean_face_eV": {"rev-vdW-DF2": 2.0, "r²SCAN+rVV10": 1.99, "optB88-vdW": 2.09, "RPBE": 2.21, "range": "0.22 eV, 11% of their mean size (0.10 eV without RPBE)", "signs": "agree"}, "entrance": "PET-MAD pressed the molecule through the layer onto the slab and lifted it off in several ways, and DFT relaxed only the highest point of the lowest one or two, with the height of its centre held and springs that keep its bonds from stretching far, which can raise it. A point whose layer then moved by over 0.8 Å is passed over, so the easiest way in may be lower. It lay 2.8 Å from the slab, and at -0.40 eV against the free molecule in rev-vdW-DF2. So no clear barrier over the gas was seen, but the potential may hide one further in.", "rates": {"about": "By transition-state theory, at kT/h over the highest in free energy of the top and the two sides, with no tunnelling, diffusion or count of equivalent paths. Where two fragments meet, a constant is per site, and is to be multiplied by both coverages. The adsorbate's atoms vibrate harmonically on a rigid slab, with imaginary modes and those under 50 cm⁻¹ raised to that, which understates the entropy of what is loosely bound. They leave out the layer's own vibrations and the entropy of its arrangements. The products apart have no energy here, so no rise to them is counted.", "°C": [200, 300, 400], "forward": {"rev-vdW-DF2_zero_point_change_to_the_top_eV": -0.03, "rev-vdW-DF2_prefactor_over_the_top_at_300_°C_per_s": "2.0e+13", "log10_rate_constant_per_s": {"rev-vdW-DF2": [8.2, 9.1, 9.8], "r²SCAN+rVV10": [9.2, 10.0, 10.5], "optB88-vdW": [7.6, 8.6, 9.3], "RPBE": [7.6, 8.6, 9.3], "range": [1.6, 1.4, 1.2], "range_without_RPBE": [1.6, 1.4, 1.2]}}, "from_the_gas": {"about": "Of an ideal gas that is trapped at every collision, and then either leaves or takes this step, on 15 sites a nm². It assumes a free way to where the path begins, which may be a ready hole in the layer, so the real chance may be orders of magnitude lower.", "collisions_per_site_and_s_at_10_Pa": [5800.0, 5300.0, 4900.0], "log10_chance_per_collision_if_the_way_in_is_free": {"rev-vdW-DF2": [0.0, 0.0, 0.0], "r²SCAN+rVV10": [0.0, 0.0, 0.0], "optB88-vdW": [0.0, 0.0, 0.0], "RPBE": [-1.7, -2.3, -2.7], "range": [1.7, 2.3, 2.7], "range_without_RPBE": [0.0, 0.0, 0.0]}}}, "in_rev-vdW-DF2": {"apart": {"RhCl(CO)2*": "Rh to 4 Rh; C to 1 Rh (×2); Cl to 2 Rh; Rh to a spectator's O", "CO*": "C to 2 Rh"}, "along_the_path": {"before": {"eV_against_the_top_on_the_structures_mesh": -0.18, "parting_Rh1–C2_Å": 1.99, "bonded": "Rh to 5 Rh; C to 1 Rh (×2); Cl to 1 Rh"}, "top": {"eV_against_the_top_on_the_structures_mesh": 0.0, "parting_Rh1–C2_Å": 2.53, "bonded": "Rh to 5 Rh; C to 1 Rh (×2); Cl to 1 Rh"}, "after": {"eV_against_the_top_on_the_structures_mesh": -0.3, "parting_Rh1–C2_Å": 3.32, "bonded": "Rh to 5 Rh; C to 2 Rh; C to 1 Rh; Cl to 1 Rh"}}, "at_the_top": {"bonds_to_the_slab_Å": {"Rh1–Rh(s)": [2.59, 2.6, 2.65, 2.66, 2.69], "C2–Rh(s)": [1.88], "C4–Rh(s)": [2.12], "Cl6–Rh(s)": [2.38]}, "own_bonds_Å": {"Rh1–C2": 2.53, "C2–O3": 1.16, "Rh1–C4": 1.93, "C4–O5": 1.17, "Rh1–Cl6": 2.38}, "bader_charge_e": -0.35, "bader_charges_e": {"Rh1": 0.3, "C2": 0.94, "O3": -1.06, "C4": 0.86, "O5": -1.06, "Cl6": -0.34}, "work_function_eV": {"the_layer_alone": 5.71, "with_it": 6.14}, "wavenumbers_cm-1": "149i 66 71 76 92 127 147 184 197 216 275 308 373 398 410 468 1858 1959", "to_the_nearest_spectators_Å": ["C4–O(l) 3.14", "C2–O(l) 3.16", "O5–O(l) 3.18"], "structure_Å": "Rh1 0.00 0.00 0.60; C2 0.99 -2.16 1.47; O3 1.67 -2.05 2.40; C4 1.30 1.26 1.26; O5 1.77 1.70 2.24; Cl6 -1.95 0.40 1.90; Rh(s) -0.97 0.74 -1.69; Rh(s) 1.09 -0.93 -1.63; Rh(s) 1.46 1.59 -0.83; Rh(s) -0.14 -2.62 0.03; Rh(s) -2.43 -0.88 -0.05; O(l) 4.37 0.82 0.82; O(l) 3.77 -1.84 0.01; O(l) 3.45 4.04 0.91"}}, "doubts": ["Some of these results are doubtful; see the notes after them."], "notes_on_the_results": {"doubts": ["In rev-vdW-DF2 2 of 5 starts of RhCl(CO)2* on the clean face didn't stay as they were. The lowest of those became Rh(CO)2* + Cl*, 0.30 eV below the given state, which may be short-lived.", "On PET-MAD 28 of 112 starts of RhCl(CO)2* on the clean face broke up, so it may split as it lands. Its state is only the lowest that stayed whole."]}, "run_times": ["a search for a fragment's layers with the learned potential PET-MAD (97 atoms): 5,657 s on 16 vCPUs (AMD EPYC).", "anneals by molecular dynamics, and relaxations with a learned potential, and not DFT (80 atoms): 47 s on one shared H100.", "relaxations with a learned potential, and not DFT (80 atoms): 1 s on one shared H100.", "rev-vdW-DF2 relaxation of a slab in our DFT code, 5 runs (80 atoms): 91 to 273 s each on 16 vCPUs (AMD EPYC, Intel Xeon).", "rev-vdW-DF2 single point on a slab in our DFT code, with a search for lower electronic states, 3 runs (80 to 86 atoms): 40 to 693 s each on 16 vCPUs (AMD EPYC, Intel Xeon).", "a search for a fragment's poses with the learned potential PET-MAD (78 atoms): 1,270 s on 16 vCPUs (AMD EPYC).", "a search for a step's saddles with the learned potential PET-MAD, 2 runs (78 to 86 atoms): 1,252 to 1,365 s each on 16 vCPUs (AMD EPYC).", "a search for a fragment's poses among spectators with the learned potential PET-MAD (86 atoms): 883 s on 16 vCPUs (Intel Xeon).", "rev-vdW-DF2 search for a saddle and its ends in our DFT code, with the learned potential PET-MAD choosing the steps (86 atoms): 832 s on 16 vCPUs (AMD EPYC).", "r²SCAN+rVV10 single point on a slab in our DFT code, with a search for lower electronic states, 2 runs (80 to 86 atoms): 193 to 245 s each on 16 vCPUs (AMD EPYC).", "optB88-vdW single point on a slab in our DFT code, with a search for lower electronic states, 2 runs (80 to 86 atoms): 72 to 87 s each on 16 vCPUs (AMD EPYC, Intel Xeon).", "RPBE single point on a slab in our DFT code, with a search for lower electronic states, 2 runs (80 to 86 atoms): 46 to 57 s each on 16 vCPUs (AMD EPYC, Intel Xeon).", "rev-vdW-DF2 force constants of an adsorbate by finite differences in our DFT code (86 atoms): 1,331 s on 16 vCPUs (Intel Xeon)."]}